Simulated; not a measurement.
{"formula": "BaCu2V2O8", "space_group": "I-42d", "property": "effective masses", "method": {"name": "r²SCAN without spin–orbit coupling or phonons, as the bare bands' conductivity masses, averaged over each edge's carriers at 300 K", "program": "The DFT code and BoltzTraP2 26.3.1", "known_error": "We have no test on magnets or on bands as narrow as its electrons' and holes', whose masses depend strongly on the functional, and whose real carriers often hop as small polarons."}, "notes": ["A carrier's mass is the harmonic mean over directions.", "The distance to the next band is the least at one k-point, among the states within 0.1 eV of the edge.", "The masses are averaged over magnetic domains.", "The moments are held in their order, which a real crystal may have lost at 300 K. Another order, even of nearly the same energy, can halve or double a heavy mass.", "Coordinates of k are in the reciprocal axes of the conventional cell.", "The remaining notes are on the crystal's structure and ground state.", "r²SCAN can choose the wrong magnetic order, or give one to a crystal that really has none."], "caution": "Some of these results are doubtful; see the notes after them.", "values": {"electron_mass_mₑ": 20, "electron_masses_by_direction_mₑ": {"in the ab plane": 31, "along c": 11}, "electron_density_of_states_mass_mₑ": 16, "effective_density_of_conduction_states_at_300_K_per_cm3": 1.7e+21, "conduction_bottom_at": "near k = (0.86, 0.13, 0.12)", "distance_to_the_next_conduction_band_of_its_spin_eV": 0.0, "hole_mass_mₑ": 19, "hole_masses_by_direction_mₑ": {"in the ab plane": 18, "along c": 23}, "hole_density_of_states_mass_mₑ": 13, "effective_density_of_valence_states_at_300_K_per_cm3": 1.2e+21, "valence_top_at": "zone-boundary point k = (0.5, 0, 0.5)", "distance_to_the_next_valence_band_of_its_spin_eV": 0.0}, "structure": {"cell": {"a": 12.83, "c": 8.095}, "sites": [["Ba", "4a", 0, 0, 0], ["Ba", "4b", 0, 0, 0.5], ["Cu", "16e", 0.1575, 0.176, 0.2568], ["V", "8d", 0.4481, 0.25, 0.125], ["V", "8d", 0.9016, 0.25, 0.125], ["O", "16e", 0.021, 0.663, 0.0321], ["O", "16e", 0.0244, 0.6594, 0.5245], ["O", "16e", 0.1285, 0.1832, 0.4887], ["O", "16e", 0.1728, 0.6768, 0.269]], "relaxed_in": "r²SCAN", "starting_structure": "a measured one from the Crystallography Open Database"}, "ground_state": {"method": "r²SCAN", "program": "dft", "energy_above_hull_meV_per_atom": 1, "magnetic_order": "antiferromagnetic"}, "notes_on_the_results": {"notes": ["The conduction band comes within 0.02 eV of its bottom at a point near k = (0.75, 0.08, 0.11) too.", "HSE06 puts the conduction bottom near k = (0.75, 0.08, 0.11), so the electrons' masses may differ from these.", "HSE06 puts the valence top near k = (0.37, 0.08, 0.33), so the holes' masses may differ from these.", "The gap of these bands, 1.32 eV, is well under HSE06's, 3.61, but HSE06 can overstate the gaps of such compounds, so either may be the nearer.", "The remaining notes are on the crystal's structure and ground state.", "Without a U, the gap in r²SCAN of a compound with moments on an open d shell can be several times too narrow."]}, "run_times": {"this_property": ["r²SCAN single point with band energies, 8 runs (52 atoms, 81 k-points, spin-polarised): from 1.9 min (bands at 1 k-point) to 7.7 min (bands at 160 k-points) on 16 vCPUs (AMD EPYC), summing to 44 min.", "BoltzTraP2, band interpolation and Boltzmann transport (52 atoms, 22 bands, 199 irreducible k-points): 6 s on 4 vCPUs (Intel Xeon).", "Together these used 12 vCPU-hours."]}}